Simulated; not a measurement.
{"formula": "Cu2Ga2TeS3", "space_group": "C2", "property": "surface energy and band edges", "of": {"face": "(1 1 -1)", "terminations": ["Cu, with 2 S at 0.20 Å beneath it as cut", "CuGaTeS, with Ga at 1.81 Å beneath it as cut"]}, "method": {"name": "r²SCAN on a slab, with HSE06 for the band edges that are marked so", "program": "dft", "known_error": "In our tests on ten faces, ionisation energies were on average 0.4 eV off in HSE06 and 0.8 in r²SCAN, and up to 1.1 and 1.7 too low (MgO), and seven faces' affinities 0.3 and 0.4 eV off on average, and up to 0.9 and 1.2; the surface energy is untested."}, "notes": ["The cut breaks 4.7 Cu–S (2.30 to 2.31 Å), 2.4 Ga–S (2.33 Å) and 2.4 Ga–Te (2.57 Å) bonds per nm², for the two new faces together.", "The slab's two sides differ, so its energy and stress are their means, and any pair of numbers is in the order of the terminations.", "The slab is bare and stoichiometric. A learned potential (PET-OMat) chose its cut and starting positions, from which r²SCAN relaxed it, with its middle held. A reconstruction may have been missed.", "The values leave out spin–orbit coupling.", "The remaining notes are on the crystal's structure and ground state.", "r²SCAN puts Cu's and Ag's filled d levels too high, so such a compound's gap is typically 0.6 to 1.1 eV too narrow, and can close."], "values": {"mean_surface_energy_J_per_m2": 0.44, "ionisation_energy_eV": [5.18, 5.24], "electron_affinity_eV": [4.21, 4.26], "ionisation_energy_hse06_eV": [5.76, 5.86], "electron_affinity_hse06_eV": [3.98, 4.08], "mean_tensile_surface_stress_averaged_over_directions_N_per_m": 0.4, "outer_atoms_move_out_from_slab_middle_A": [{"Cu": -0.6}, {"Te": 0.55, "Cu": -0.59, "Ga": -0.59, "S": -0.06}]}, "structure": {"cell": {"a": 12.141, "b": 5.484, "c": 5.513, "beta": 116.31}, "sites": [["Cu", "4c", 0.1382, 0, 0.8629], ["Ga", "4c", 0.1301, 0.5417, 0.3961], ["Te", "2a", 0, 0.2593, 0], ["S", "2b", 0, 0.78, 0.5], ["S", "4c", 0.25, 0.2769, 0.746]], "relaxed_in": "r²SCAN", "starting_structure": "a calculated one from the Open Quantum Materials Database", "slab": {"atoms": 40, "thickness_A": 19.4, "surface_cell": {"a": 6.66, "b": 6.72, "gamma": 108.9}}}, "ground_state": {"method": "r²SCAN", "program": "dft", "energy_above_hull_meV_per_atom": 42, "magnetic_order": "none"}, "notes_on_the_results": {"notes": ["Another cut of this face gives 0.44 J/m², as the mean of its two sides."]}, "run_times": {"this_property": ["The learned potential PET-OMat, first guess at the structure, which DFT may not use (8 atoms): 11 s on 4 vCPUs (AMD EPYC).", "The learned potential PET-OMat, screening and relaxations of candidate slabs, 4 runs (at most 128 atoms): from 47 s (1 face) to 5.3 min (15 faces) on 16 vCPUs, summing to 7.9 min.", "r²SCAN single point, 13 runs (cell with vacuum): from 24 s (24 atoms, 30 k-points) to 53 s (40 atoms, 30 k-points) on 16 vCPUs (AMD EPYC), summing to 8.5 min.", "r²SCAN single point, 8 runs: from 24 s (8 atoms, 210 k-points) to 33 s (8 atoms, 225 k-points) on 4 vCPUs (AMD EPYC), summing to 3.8 min.", "r²SCAN relaxation in a fixed cell, 8 runs (cell with vacuum): from 31 s (24 atoms, 20 k-points, 4 steps) to 64 s (40 atoms, 20 k-points, 5 steps) on 16 vCPUs (AMD EPYC), summing to 5.8 min.", "r²SCAN single point with band energies, 4 runs (40 atoms, cell with vacuum): from 64 s to 97 s (both of those: 30 k-points, bands at 29 k-points) on 16 vCPUs (AMD EPYC), summing to 5.1 min.", "r²SCAN single point with band energies, 2 runs (8 atoms, bands at 1 k-point): 15 s (5×5×5 k-mesh) and 15 s (128 k-points) on 4 vCPUs (AMD EPYC).", "HSE06 single point with band energies (8 atoms, 5×5×5 k-mesh, bands at 3 k-points): 33 s on 16 vCPUs (AMD EPYC).", "HSE06 single point, 4 runs (24 atoms, 9 k-points, cell with vacuum): 49 to 61 s each on 16 vCPUs (AMD EPYC), summing to 3.5 min.", "Together these used 8.6 vCPU-hours.", "These runs were for 5 cuts of its faces together."]}}